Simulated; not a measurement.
{"formula": "GaMoSbO6", "space_group": "P4_2nm", "property": "magnetic ordering temperature, exchange couplings and magnons", "method": {"name": "r²SCAN fit to collinear orders' energies, with a classical Monte Carlo", "program": "The DFT code and UppASD 6.0.2", "known_error": "On insulators in our tests, it came within a quarter of the measured ordering temperature for 8 of 17, and was mostly too high."}, "notes": ["These values belong to the calculated collinear order, which may well not be the real one, and another order would have others.", "The couplings are from the energies of collinear orders, with the relaxed crystal held. 14 runs were made, in cells of up to 36 atoms. The k-meshes have 50 to 100 points. The order's distortion, which is averaged out of the structure, is left out of these runs too. It lowers the calculated order, so the model can understate that order's stability and its ordering temperature.", "The model leaves out anisotropy, which can hold a collinear order against a small gain.", "The Curie–Weiss temperature is much rougher than an ordering temperature, and can have the wrong sign where couplings compete.", "A coupling's neighbours are the number of such pairs that an atom of its first site has, on average.", "With the same couplings, quantum spins S would have mean-field and Curie–Weiss temperatures (S + 1)/S times as large as these classical ones.", "The values leave out spin–orbit coupling.", "The remaining notes are on the crystal's structure and ground state.", "r²SCAN can choose the wrong magnetic order, or give one to a crystal that really has none."], "caution": "Some of these results are doubtful; see the notes after them.", "structure": {"cell": {"a": 4.621, "c": 9.297}, "sites": [["Ga", "2a", 0, 0, 0], ["Mo", "2a", 0, 0, 0.3324], ["Sb", "2a", 0, 0, 0.6658], ["O", "4c", 0.194, 0.194, 0.8331], ["O", "4c", 0.1958, 0.1958, 0.1629], ["O", "4c", 0.1976, 0.1976, 0.5016]], "relaxed_in": "r²SCAN", "starting_structure": "a calculated one from the Alexandria database"}, "values": {"neel_temperature_K": null, "mean_field_temperature_K": null, "curie_weiss_temperature_K": -131, "model_keeps_the_order": false, "magnon_bandwidth_meV": null, "mean_spins_with_what_they_induce_μB": {"Mo": 2.0}, "chief_couplings": [{"pair": "Mo–Mo", "distance_Å": 4.62, "neighbours": 4, "spins": "half opposed", "J_meV": -2.25}, {"pair": "Mo–Mo", "distance_Å": 5.68, "neighbours": 4, "spins": "half opposed", "J_meV": -2.26}, {"pair": "Mo–Mo", "distance_Å": 5.68, "neighbours": 4, "spins": "half opposed", "J_meV": -1.68}, {"pair": "Mo–Mo", "distance_Å": 6.53, "neighbours": 2, "spins": "opposed", "J_meV": -4.28}, {"pair": "Mo–Mo", "distance_Å": 9.3, "neighbours": 2, "spins": "parallel", "J_meV": -0.33}]}, "ground_state": {"method": "r²SCAN", "program": "dft", "energy_above_hull_meV_per_atom": 60, "magnetic_order": "antiferromagnetic"}, "notes_on_the_results": {"notes": ["They are fitted to E = −Σ J e·e over pairs of unit vectors, so a positive J favours parallel spins. There are 5 couplings, out to 9.3 Å, which take in those of longer bonds. The fit has no separate term for 4 bonds within that reach. The fit misses the energies by 0.30 meV per spin, where those energies span 22 meV per spin. So large a misfit could hide weak couplings that matter, so the results are rough.", "All of one atom's couplings add up to: Mo +7.90 meV. In such a sum each counts as positive where it favours this order. In the model, parallel spins lie 21 meV per spin above this order, with the structure held.", "Cooled in UppASD, the model ends in a spiral or canted state, 1.5 meV per spin below this order. That gain is 27.8% of the cooled state's energy. In that state the Mo–Mo pairs at 5.68 Å that are parallel in this order have a mean cosine of −0.28, and the Mo–Mo pairs at 5.68 Å that are opposed in this order have a mean cosine of −0.28.", "In a classical Monte Carlo (UppASD) the cooled state orders at 13 K, against 42 K in mean field. Since that state isn't the collinear order that was calculated, neither of its temperatures is given as a value.", "The remaining notes are on the crystal's structure and ground state.", "In its magnetic order, a distortion strains the crystal by up to 0.6% and shifts atoms by up to 0.02 Å, which is averaged out in the structure that is given.", "Without a U, the gap in r²SCAN of a compound with moments on an open d shell can be several times too narrow."]}, "run_times": {"this_property": ["r²SCAN single point, 12 runs (36 atoms, spin-polarised): from 16 s (75 k-points) to 44 s (50 k-points) on 16 vCPUs (AMD EPYC), summing to 5.2 min.", "r²SCAN single point, 2 runs (18 atoms, 100 k-points, spin-polarised): 30 to 38 s each on 4 vCPUs (AMD EPYC).", "UppASD, classical Heisenberg Monte Carlo temperature scan with the model's ground state (4 spins and 32 couplings per cell, supercells of some thousands of spins): 29 s on 16 vCPUs (Intel Xeon).", "Together these used 96 vCPU-minutes."]}}